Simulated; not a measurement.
{"series": "on hydroxylated α-Al₂O₃(0001), with 15.3 bridging OH per nm²: first GaL₃ binds at O–H and loses L as HL; and in this step the grafted group loses L as HL to another O–H", "what_changes": "the ligand L", "about": "These values are gathered from the members' own records, and the series may have further members that aren't given here. A pair of members is compared in the methods that have both. The methods disagree on it if two put it in opposite orders, each by more than any stated margin, and it's otherwise too close to tell if one is within that margin. Signs are counted likewise. A percentage is null where the mean size is within the margin. Agreement between methods doesn't show that they're right.", "quantities": [{"quantity": "the barrier from the lowest earlier minimum on the surface to the saddle, in eV", "methods_and_checks": ["Plane-wave PAW DFT on slabs in the DFT code, with no zero-point terms. A learned potential proposed the structures, r²SCAN+rVV10 converged them, and any other method is a single point on those. This sort of step missed our check against measurements. Against 4 measured apparent activation energies, of silanes with silica's OH and of water with Al–CH₃, with zero-point terms added, r²SCAN+rVV10 was off by 0.27 eV on average (31% of their mean size), and too low in 2. On the same structures the error was 0.26 eV (30%) in HSE06-D3(BJ), 0.28 eV (33%) in rev-vdW-DF2, 0.48 eV (56%) in RPBE. Of 5 differences over 0.3 eV between those cases, r²SCAN+rVV10 had the right sign in 3, and was off by 0.45 eV (55%) on average. One reference was measured in supercritical CO₂, and one is our slope through two measured rates. No barrier of a metal precursor, or on a nitride, was checked. As a rough test of energies, one molecule's ligand exchanges in r²SCAN+rVV10 released this share of a whole cycle's measured heat, which includes the film's condensation: 72% for Al₂O₃. RPBE has no dispersion term, so can put a state that dispersion binds, as it does a large adsorbed molecule, far too high. The methods' agreement is therefore also counted without it."], "members": [{"member": "Et", "r²SCAN+rVV10": 1.06, "HSE06-D3(BJ)": 1.1, "rev-vdW-DF2": 1.0, "RPBE": 1.02, "ωB97M-V": 1.24}, {"member": "Me", "r²SCAN+rVV10": 1.31, "HSE06-D3(BJ)": 1.38, "rev-vdW-DF2": 1.25, "RPBE": 1.25, "ωB97M-V": 1.48}], "agreement": {"margin": 0.03, "all methods but RPBE": {"on_each_member's_sign": {"agree": 2, "disagree": 0}, "on_each_pair's_order": {"agree": 1, "disagree": 0}}, "all methods": {"on_each_member's_sign": {"agree": 2, "disagree": 0}, "on_each_pair's_order": {"agree": 1, "disagree": 0}}, "HSE06-D3(BJ) against r²SCAN+rVV10": {"on_each_member's_sign": {"agree": 2, "disagree": 0}, "on_each_pair's_order": {"agree": 1, "disagree": 0}, "mean_difference": 0.055, "mean_absolute_difference_as_percent_of_the_mean_size": 4.6, "mean_absolute_difference_in_changes_between_members_as_percent_of_their_mean_size": 12.0}, "rev-vdW-DF2 against r²SCAN+rVV10": {"on_each_member's_sign": {"agree": 2, "disagree": 0}, "on_each_pair's_order": {"agree": 1, "disagree": 0}, "mean_difference": -0.06, "mean_absolute_difference_as_percent_of_the_mean_size": 5.1, "mean_absolute_difference_in_changes_between_members_as_percent_of_their_mean_size": 0.0}, "ωB97M-V against r²SCAN+rVV10": {"on_each_member's_sign": {"agree": 2, "disagree": 0}, "on_each_pair's_order": {"agree": 1, "disagree": 0}, "mean_difference": 0.175, "mean_absolute_difference_as_percent_of_the_mean_size": 14.8, "mean_absolute_difference_in_changes_between_members_as_percent_of_their_mean_size": 4.0}, "RPBE against r²SCAN+rVV10": {"on_each_member's_sign": {"agree": 2, "disagree": 0}, "on_each_pair's_order": {"agree": 1, "disagree": 0}, "mean_difference": -0.05, "mean_absolute_difference_as_percent_of_the_mean_size": 4.2, "mean_absolute_difference_in_changes_between_members_as_percent_of_their_mean_size": 8.0}}}, {"quantity": "the largest rise on the whole way from the reactants to the products, any desorption included, in eV", "methods_and_checks": ["Plane-wave PAW DFT on slabs in the DFT code, with no zero-point terms. A learned potential proposed the structures, r²SCAN+rVV10 converged them, and any other method is a single point on those. This sort of step missed our check against measurements. Against 4 measured apparent activation energies, of silanes with silica's OH and of water with Al–CH₃, with zero-point terms added, r²SCAN+rVV10 was off by 0.27 eV on average (31% of their mean size), and too low in 2. On the same structures the error was 0.26 eV (30%) in HSE06-D3(BJ), 0.28 eV (33%) in rev-vdW-DF2, 0.48 eV (56%) in RPBE. Of 5 differences over 0.3 eV between those cases, r²SCAN+rVV10 had the right sign in 3, and was off by 0.45 eV (55%) on average. One reference was measured in supercritical CO₂, and one is our slope through two measured rates. No barrier of a metal precursor, or on a nitride, was checked. As a rough test of energies, one molecule's ligand exchanges in r²SCAN+rVV10 released this share of a whole cycle's measured heat, which includes the film's condensation: 72% for Al₂O₃. RPBE has no dispersion term, so can put a state that dispersion binds, as it does a large adsorbed molecule, far too high. The methods' agreement is therefore also counted without it."], "members": [{"member": "Et", "r²SCAN+rVV10": 1.06, "HSE06-D3(BJ)": 1.1, "rev-vdW-DF2": 1.0, "RPBE": 1.02, "ωB97M-V": 1.24}, {"member": "Me", "r²SCAN+rVV10": 1.31, "HSE06-D3(BJ)": 1.38, "rev-vdW-DF2": 1.25, "RPBE": 1.25, "ωB97M-V": 1.48}], "agreement": {"margin": 0.03, "all methods but RPBE": {"on_each_member's_sign": {"agree": 2, "disagree": 0}, "on_each_pair's_order": {"agree": 1, "disagree": 0}}, "all methods": {"on_each_member's_sign": {"agree": 2, "disagree": 0}, "on_each_pair's_order": {"agree": 1, "disagree": 0}}, "HSE06-D3(BJ) against r²SCAN+rVV10": {"on_each_member's_sign": {"agree": 2, "disagree": 0}, "on_each_pair's_order": {"agree": 1, "disagree": 0}, "mean_difference": 0.055, "mean_absolute_difference_as_percent_of_the_mean_size": 4.6, "mean_absolute_difference_in_changes_between_members_as_percent_of_their_mean_size": 12.0}, "rev-vdW-DF2 against r²SCAN+rVV10": {"on_each_member's_sign": {"agree": 2, "disagree": 0}, "on_each_pair's_order": {"agree": 1, "disagree": 0}, "mean_difference": -0.06, "mean_absolute_difference_as_percent_of_the_mean_size": 5.1, "mean_absolute_difference_in_changes_between_members_as_percent_of_their_mean_size": 0.0}, "ωB97M-V against r²SCAN+rVV10": {"on_each_member's_sign": {"agree": 2, "disagree": 0}, "on_each_pair's_order": {"agree": 1, "disagree": 0}, "mean_difference": 0.175, "mean_absolute_difference_as_percent_of_the_mean_size": 14.8, "mean_absolute_difference_in_changes_between_members_as_percent_of_their_mean_size": 4.0}, "RPBE against r²SCAN+rVV10": {"on_each_member's_sign": {"agree": 2, "disagree": 0}, "on_each_pair's_order": {"agree": 1, "disagree": 0}, "mean_difference": -0.05, "mean_absolute_difference_as_percent_of_the_mean_size": 4.2, "mean_absolute_difference_in_changes_between_members_as_percent_of_their_mean_size": 8.0}}}, {"quantity": "the reaction energy, in eV", "methods_and_checks": ["Plane-wave PAW DFT on slabs in the DFT code, with no zero-point terms. A learned potential proposed the structures, r²SCAN+rVV10 converged them, and any other method is a single point on those. This sort of step missed our check against measurements. Against 4 measured apparent activation energies, of silanes with silica's OH and of water with Al–CH₃, with zero-point terms added, r²SCAN+rVV10 was off by 0.27 eV on average (31% of their mean size), and too low in 2. On the same structures the error was 0.26 eV (30%) in HSE06-D3(BJ), 0.28 eV (33%) in rev-vdW-DF2, 0.48 eV (56%) in RPBE. Of 5 differences over 0.3 eV between those cases, r²SCAN+rVV10 had the right sign in 3, and was off by 0.45 eV (55%) on average. One reference was measured in supercritical CO₂, and one is our slope through two measured rates. No barrier of a metal precursor, or on a nitride, was checked. As a rough test of energies, one molecule's ligand exchanges in r²SCAN+rVV10 released this share of a whole cycle's measured heat, which includes the film's condensation: 72% for Al₂O₃. RPBE has no dispersion term, so can put a state that dispersion binds, as it does a large adsorbed molecule, far too high. The methods' agreement is therefore also counted without it."], "members": [{"member": "Et", "r²SCAN+rVV10": -0.83, "HSE06-D3(BJ)": -0.78, "rev-vdW-DF2": -0.77, "RPBE": -1.33, "ωB97M-V": -0.77}, {"member": "Me", "r²SCAN+rVV10": -0.85, "HSE06-D3(BJ)": -0.8, "rev-vdW-DF2": -0.79, "RPBE": -1.13, "ωB97M-V": -0.81}], "agreement": {"margin": 0.03, "all methods but RPBE": {"on_each_member's_sign": {"agree": 2, "disagree": 0}, "on_each_pair's_order": {"agree": 0, "disagree": 0, "too_close_to_tell": 1}}, "all methods": {"on_each_member's_sign": {"agree": 2, "disagree": 0}, "on_each_pair's_order": {"agree": 0, "disagree": 1}}, "HSE06-D3(BJ) against r²SCAN+rVV10": {"on_each_member's_sign": {"agree": 2, "disagree": 0}, "on_each_pair's_order": {"agree": 0, "disagree": 0, "too_close_to_tell": 1}, "mean_difference": 0.05, "mean_absolute_difference_as_percent_of_the_mean_size": 6.0, "mean_absolute_difference_in_changes_between_members_as_percent_of_their_mean_size": null}, "rev-vdW-DF2 against r²SCAN+rVV10": {"on_each_member's_sign": {"agree": 2, "disagree": 0}, "on_each_pair's_order": {"agree": 0, "disagree": 0, "too_close_to_tell": 1}, "mean_difference": 0.06, "mean_absolute_difference_as_percent_of_the_mean_size": 7.1, "mean_absolute_difference_in_changes_between_members_as_percent_of_their_mean_size": null}, "ωB97M-V against r²SCAN+rVV10": {"on_each_member's_sign": {"agree": 2, "disagree": 0}, "on_each_pair's_order": {"agree": 0, "disagree": 0, "too_close_to_tell": 1}, "mean_difference": 0.05, "mean_absolute_difference_as_percent_of_the_mean_size": 6.0, "mean_absolute_difference_in_changes_between_members_as_percent_of_their_mean_size": null}, "RPBE against r²SCAN+rVV10": {"on_each_member's_sign": {"agree": 2, "disagree": 0}, "on_each_pair's_order": {"agree": 0, "disagree": 0, "too_close_to_tell": 1}, "mean_difference": -0.39, "mean_absolute_difference_as_percent_of_the_mean_size": 46.4, "mean_absolute_difference_in_changes_between_members_as_percent_of_their_mean_size": null}}}]}